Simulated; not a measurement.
{"material": "amorphous Hf₅₇Nb₃₁Al₁₂ oxide", "family": "amorphous high-κ oxides", "design": {"base": "Hf", "second": "Nb", "second_percent": 31, "third": "Al", "third_percent": 12, "fourth": null, "fourth_percent": 0, "nitrogen": 0}, "nominal_atomic_percent": {"Al": 3.88, "Hf": 18.42, "Nb": 10.02, "O": 67.69}, "method": "One cell of this glass, which learned potentials quenched from the melt and DFT then relaxed. One cell's values scatter about the glass's. Springs kept the hot anions from pairing. So fast a quench leaves more disorder than a real glass has, and the composition may really crystallise or unmix. VASP then calculated the cells in r²SCAN+rVV10 at one k-point, without spin. A cell counts as relaxed if no force is over 0.15 eV/Å. A learned potential proposes how the ions follow a strain or a field, and directions in which it slides are pinned. That can leave one cell's modulus a fifth too high. The moduli are Voigt's averages, an upper bound. Neighbours are counted within 1.32 times the cation's usual distance to its three nearest anions, and their means are over the cations. The mean bond length averages each kind of bond's median. The formation energy is from the elements' crystals and molecules, whose runs had their own cutoff and k-meshes, with no correction. The electrons' responses are plain r²SCAN's. The spectrum is of independent electrons on a finer mesh, with the empty bands raised by HSE06's shift. Tauc's line is fitted where α is 30,000 to 200,000 per cm, and no gap is given where it ends well below the cells' lowest transitions. The index is at 633 nm, from ε∞ in a finite field, with that spectrum's dispersion.", "check_against_measurements": {"summary": "Against measurements on dense films and bulk glasses of oxides and oxynitrides, this method's mean error, and its root-mean-square error in a change, were: density 1% low and 5% (45 cases); Young's modulus 18% low and 21% (29 cases); index 1% high and 3% (34 cases); dielectric constant κ 3% low and 37% (76 cases); Tauc gap 13% low and 23% (31 cases, and 1 with no value). Over amorphous materials of all sorts, they were 1% high and 2% for 50 bond lengths, and 1% high and 13% for 53 coordination numbers. No formation energy or thermal conductivity was compared.", "properties": {"density": {"bar": "met", "least_change_taken_as_resolved": "12%"}, "Young's modulus": {"bar": "missed, with an error in a change of 21% (23% among films), against a bar of 11% and 64% for predicting no change", "least_change_taken_as_resolved": "26%"}, "refractive index": {"bar": "missed, with an error in a change of 4.1% among films, against a bar of 3.5% and 19% for predicting no change", "least_change_taken_as_resolved": "7%"}, "dielectric constant κ": {"bar": "missed, with an error in a change of 37% (45% among films), against a bar of 15% and 90% for predicting no change", "least_change_taken_as_resolved": "57%"}, "Tauc gap": {"bar": "missed, with an error in a change of 23%, against a bar of 9% and 39% for predicting no change", "least_change_taken_as_resolved": "26%"}, "mean bond length": {"bar": "missed, with an error in a change of 2.7% among films, against a bar of 2% and 22% for predicting no change", "least_change_taken_as_resolved": "4%"}, "mean coordination number": {"bar": "missed, with an error in a change of 13% (15% among films), against a bar of 10% and 69% for predicting no change", "least_change_taken_as_resolved": "17%"}}}, "atoms_in_the_cell": {"Al": 4, "Hf": 18, "Nb": 10, "O": 67}, "density_g_per_cm3": 7.218, "youngs_modulus_gpa": 123.788, "mean_coordination": 6.094, "mean_bond_length_angstrom": 2.041, "formation_energy_ev_per_atom": -3.368, "static_dielectric_constant": 19.124, "refractive_index": 2.117, "tauc_gap_ev": 4.525, "bulk_modulus_gpa": 95.992, "shear_modulus_gpa": 48.164, "electronic_dielectric_constant": 4.316, "hse06_gap_between_levels_at_gamma_ev": 4.036, "failures": [], "structure_from_the_learned_potential": {"cubic_cell_side_angstrom": 10.806, "positions_angstrom": {"Al": [[1.307, 0.204, 3.463], [9.338, 1.485, 10.278], [0.965, 2.911, 1.43], [5.13, 5.07, 2.414]], "Hf": [[1.931, 4.532, 9.281], [10.589, 2.305, 7.741], [7.049, 2.955, 4.284], [7.894, 0.014, 1.769], [2.067, 4.88, 3.905], [5.489, 3.671, 8.284], [7.221, 3.314, 0.924], [4.493, 10.205, 3.448], [10.683, 9.821, 7.882], [8.844, 4.786, 9.293], [3.868, 7.249, 9.234], [0.295, 7.654, 4.606], [10.274, 5.765, 1.401], [7.744, 6.321, 3.94], [6.359, 0.483, 6.522], [9.865, 5.007, 6.223], [8.312, 7.918, 6.894], [0.802, 0.172, 0.232]], "Nb": [[3.261, 9.16, 6.657], [5.006, 6.345, 5.718], [0.447, 7.301, 9.695], [3.802, 2.074, 5.227], [2.119, 8.085, 1.757], [5.86, 8.062, 1.392], [6.964, 9.231, 9.317], [3.915, 2.109, 0.478], [3.034, 1.164, 8.27], [9.265, 0.009, 5.066]], "O": [[7.687, 1.494, 0.134], [8.695, 9.467, 8.569], [9.669, 0.026, 0.752], [3.373, 5.685, 5.243], [2.095, 9.846, 1.249], [2.629, 0.789, 10.108], [7.601, 9.773, 6.142], [10.371, 7.707, 8.019], [9.515, 6.51, 10.206], [5.582, 6.076, 3.87], [4.225, 0.87, 1.765], [5.195, 3.403, 0.992], [0.542, 4.278, 2.426], [9.265, 6.895, 5.392], [3.772, 2.69, 7.065], [1.905, 6.521, 8.647], [0.0, 0.787, 4.45], [10.579, 0.64, 9.224], [4.382, 8.98, 5.088], [0.693, 5.745, 5.327], [6.453, 2.366, 7.14], [4.596, 2.098, 9.44], [8.877, 4.425, 0.672], [1.709, 8.413, 6.071], [7.362, 9.315, 0.395], [4.15, 0.294, 6.787], [8.782, 10.107, 3.392], [1.065, 9.223, 3.427], [0.345, 7.628, 0.967], [10.265, 3.117, 6.016], [5.317, 8.291, 10.285], [1.716, 0.077, 7.416], [6.863, 7.253, 5.554], [2.411, 3.273, 0.367], [0.719, 9.205, 9.734], [8.471, 5.712, 7.588], [4.089, 8.448, 2.329], [1.295, 1.286, 2.043], [7.912, 1.39, 5.233], [6.127, 10.616, 8.476], [10.731, 2.318, 0.196], [3.302, 9.11, 8.568], [7.486, 1.943, 2.572], [5.433, 0.802, 4.66], [2.319, 2.981, 4.68], [0.886, 5.367, 10.696], [10.76, 4.534, 8.214], [6.192, 9.873, 2.482], [6.81, 7.706, 8.275], [6.884, 4.44, 2.662], [9.796, 0.619, 6.941], [4.248, 7.465, 7.142], [6.891, 4.15, 9.691], [10.069, 9.161, 5.876], [5.297, 6.299, 1.148], [3.922, 5.029, 9.103], [9.707, 6.584, 3.089], [1.723, 2.623, 8.41], [7.344, 7.43, 2.294], [2.887, 0.462, 4.262], [5.635, 5.033, 6.822], [9.057, 2.732, 8.963], [3.476, 4.642, 2.63], [1.661, 6.816, 3.178], [5.072, 3.27, 4.547], [8.211, 4.494, 4.893], [2.76, 7.376, 0.123]]}}, "structure_relaxed_by_dft": {"cubic_cell_side_angstrom": 10.698, "positions_angstrom": {"Al": [[1.483, 0.146, 3.159], [9.215, 1.459, 10.165], [1.028, 3.093, 1.259], [4.952, 4.943, 2.373]], "Hf": [[1.92, 4.513, 9.198], [10.531, 2.267, 7.665], [6.917, 2.869, 4.332], [7.847, 10.642, 1.789], [1.908, 4.712, 3.894], [5.416, 3.757, 8.104], [7.06, 3.204, 0.961], [4.577, 9.982, 3.474], [0.019, 9.635, 7.684], [8.711, 4.704, 9.261], [3.865, 7.175, 9.249], [0.227, 7.511, 4.615], [10.004, 5.794, 1.4], [7.623, 6.186, 3.879], [6.411, 0.534, 6.464], [9.699, 4.937, 6.234], [8.157, 7.857, 6.831], [0.818, 0.223, 0.109]], "Nb": [[3.217, 9.127, 6.741], [4.836, 6.504, 5.567], [0.41, 7.247, 9.662], [3.776, 2.026, 5.158], [2.028, 8.016, 1.88], [5.87, 7.779, 1.409], [6.911, 9.233, 9.245], [3.717, 1.968, 0.681], [3.19, 1.249, 8.236], [9.346, 0.037, 4.866]], "O": [[7.58, 1.417, 0.137], [8.614, 9.377, 8.438], [9.629, 0.08, 0.826], [3.296, 5.697, 5.035], [1.769, 9.91, 1.552], [2.695, 0.738, 10.069], [7.504, 9.671, 6.042], [10.22, 7.572, 7.96], [9.319, 6.481, 10.146], [5.449, 6.243, 3.624], [4.389, 0.635, 1.762], [5.044, 3.266, 1.117], [0.412, 4.265, 2.395], [9.115, 6.76, 5.413], [3.794, 2.743, 7.0], [1.878, 6.506, 8.625], [0.05, 0.811, 3.934], [10.403, 0.588, 9.059], [4.313, 8.734, 5.129], [0.684, 5.668, 5.371], [6.407, 2.556, 6.723], [4.515, 2.191, 9.414], [8.724, 4.313, 0.701], [1.537, 8.473, 6.374], [7.363, 9.196, 0.412], [4.207, 0.347, 6.692], [8.762, 9.81, 3.338], [1.22, 9.034, 3.628], [0.237, 7.636, 1.007], [10.185, 3.077, 5.934], [5.314, 8.231, 10.297], [1.853, 0.078, 7.46], [6.749, 7.209, 5.42], [2.423, 3.426, 0.186], [0.788, 9.144, 9.607], [8.266, 5.628, 7.577], [3.959, 8.359, 2.297], [1.864, 1.612, 1.845], [7.985, 1.338, 5.157], [6.161, 0.027, 8.451], [10.676, 2.269, 0.151], [3.523, 9.146, 8.596], [7.376, 1.853, 2.592], [5.49, 0.808, 4.596], [2.217, 2.871, 4.742], [0.76, 5.339, 10.616], [10.621, 4.462, 8.172], [6.275, 9.439, 2.62], [6.575, 7.758, 8.156], [6.723, 4.354, 2.712], [10.022, 0.57, 6.674], [3.994, 7.329, 7.154], [6.767, 4.067, 9.608], [9.909, 9.022, 5.751], [5.066, 6.121, 1.017], [3.923, 5.037, 8.968], [9.615, 6.596, 3.168], [1.756, 2.597, 8.334], [7.449, 6.951, 1.925], [2.953, 0.417, 4.16], [5.475, 5.142, 6.656], [8.923, 2.658, 8.829], [3.291, 4.494, 2.586], [1.567, 6.658, 3.114], [4.908, 3.249, 4.356], [8.095, 4.432, 4.867], [2.609, 7.448, 0.136]]}}, "run_times": ["melt and quench on the learned potential PET-MAD-S 1.6 (with VASP's single points, to correct its pressure), 6 runs (99 to 102 atoms): 3,178 to 6,765 s each on 4 vCPUs (AMD EPYC, Intel Xeon).", "r²SCAN+rVV10 relaxation in VASP, 6 runs (99 to 102 atoms): 360 to 1,223 s each on 16 vCPUs (AMD EPYC, Intel Xeon).", "r²SCAN response to a field in VASP, 4 runs (99 to 102 atoms): 1,282 to 2,231 s each on 16 vCPUs (Intel Xeon).", "r²SCAN+rVV10 force constants in VASP, 4 runs (99 to 102 atoms): 625 to 1,077 s each on 16 vCPUs (AMD EPYC, Intel Xeon).", "r²SCAN+rVV10 elastic constants in VASP, 6 runs (99 to 102 atoms): 663 to 1,645 s each on 16 vCPUs (AMD EPYC, Intel Xeon).", "HSE06 levels in VASP, 4 runs (99 to 102 atoms): 174 to 267 s each on 16 vCPUs (AMD EPYC, Intel Xeon).", "r²SCAN optical spectrum in VASP, 4 runs (99 to 102 atoms): 527 to 851 s each on 16 vCPUs (Intel Xeon)."]}